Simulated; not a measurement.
{"material": "HfO2 with Y on 6.25% of the cation sites and compensating vacancies on 1.56% of the O sites, as a (001) film at +3% biaxial strain", "series": ["Fluorite oxides with 2 Y on cation sites and 1 anion vacancy, in a cell of 32 formula units, as a (001) film at +3% strain: the host changes", "HfO2 with 2 X on cation sites and 1 anion vacancy, in a cell of 32 formula units, as a (001) film at +3% strain: the element X changes", "HfO2 with 2 Y on cation sites and 1 anion vacancy, in a cell of 32 formula units, as a (001) film: the strain changes"], "method": "Plane-wave PAW DFT in our DFT code, with static nuclei, in a neutral periodic cell of 32 formula units, Hf30Y2O63. Structures were searched with the learned potential PET-MAD, which also proposed the steps, and relaxed on r²SCAN+rVV10's forces at the k-point (¼, ¼, ¼). Values in r²SCAN, PBEsol and LDA are each relaxed again in that functional, on its own lattice, and HSE06's are single points on the r²SCAN+rVV10 structures. Energies, gaps and charges are taken on four k-points that include Γ, after a search for lower electronic states, which also tries spin in the main method, and in the others if the gap is narrow. A gap is between the last filled and the first empty level there, a defect's included. The smooth cutoff is centred at 570 eV, or 510 eV in HSE06. The film is a bulk cell with no surfaces, whose plane is held at this strain from the same composition's stress-free polar phase (positive is tensile). It can stretch and shear out of that plane. The polar phase's long axis is a, its polar and spacer layers alternate along b, and its polar axis is c. Space groups are those of the pure oxides. The starting state was tested for a plateau by relaxing its atoms further, towards 0.001 eV/Å, and then its cell if they moved, and any fall of over 0.5 meV per formula unit was kept. The reversed states and any minimum on a route weren't tested so. The cations are in one fixed quasi-random arrangement. Coordinations are Hoppe's effective ones, with their weighted bond lengths. The dopants' and vacancies' sites aren't searched again in the reversed state, so it can differ in energy. Uniform reversal is a climbing elastic band on which the rows of anions along c are held in step, as is the ions' net shift along a and b. The atoms are otherwise free. A barrier is its top over the starting state. That top wasn't tested for a second unstable direction, so a lower way may lie beside it. The polarisation is half the charge that a reversal moves along c, by Berry phases. Those phases, and the images' and the reversed state's energies, are at (¼, ¼, ¼). The steepest slope is the field along c at which the band's own path would run downhill throughout. Nothing is relaxed in a field, so it only estimates the intrinsic coercive field. Real films switch by nuclei and moving walls, at lower fields. The free path holds no atoms, and its barrier depends on the cell's size. It was searched with PET-MAD, on which its way between the saddles rests. The other methods have only the saddle that is highest in the main one.", "known_errors": ["The checks against measurements give mean differences, for r²SCAN+rVV10 unless another method is named. Our marks were set beforehand. A value's is in brackets, and changes between compositions or stresses have to be within 50% of their size, with 80% going the right way.", "The polarisation by the tetragonal route, against spontaneous ones inferred from Y-doped HfO2 films: 12% off on 3 values (mark 20%). This met our marks.", "That polarisation, against √3 times the remanent one of (111) HfO2 films with Ce, Y or Zr: 2.1 times as large on 5 values (mark 20%); the changes are 46% off; 2 of 2 go the right way. This missed our marks. A remanent value counts only the part of a film that is polar and switches.", "The steepest slope of a uniform reversal's energy against its polarisation, on the route where it's least, against the coercive fields along c of (111) HfO2 films with Ce, Y or Zr: 7.7 times as large on 5 values (mark 50%). This missed our marks. Films switch by nuclei and moving walls.", "Barriers have no measured values. Other dopants weren't checked, nor the effects of vacancies or strain.", "VASP's r²SCAN+rVV10 differs by 4% on 22 barriers (of 74 meV per formula unit on average).", "In undoped crystals, on 24 barriers (of 106 meV per formula unit on average), the differences from the RPA are 5% for r²SCAN+rVV10, 7% for r²SCAN, 5% for PBEsol, 9% for LDA and 12% for HSE06.", "The free path is searched twice, the second time harder, and the lower sound one is kept. ", "Our DFT code warns that the Berry phases' mesh is coarse, but 2×2×4 k-points changed 15 polarisations by 0.3% at most.", "Another quasi-random arrangement of the dopants changed 48 uniform barriers by 11% on average, and 37 meV per formula unit at most."], "doubts": ["Some of these results are doubtful; see the notes after them."], "starting_state": {"r²SCAN+rVV10": {"a_b_c_A": [5.402, 5.185, 4.992], "angles_deg": [89.7, 90.2, 90.0], "volume_per_cation_site_A3": 34.96, "by_element": {"Y": {"coordination": 6.3, "bond_A": 2.282, "bader_charge_e": 2.25}, "Hf": {"coordination": 6.4, "bond_A": 2.139, "bader_charge_e": 2.73}, "O": {"coordination": 3.2, "bond_A": 2.146, "bader_charge_e": -1.37}}, "mean_anion_shifts_from_fluorite_A": {"tetragonal_along_a": 0.387, "polar_along_c": 0.232, "antipolar_along_c": 0.258}, "mean_stress_in_the_plane_GPa": 11.2}, "gap_eV": {"r²SCAN+rVV10": 3.86, "HSE06": 4.99}}, "uniform_reversal": {"by the tetragonal structure": {"motion": "The threefold oxygens go back through their fluorite sites, and the same layers end polar.", "barrier_meV_per_formula_unit": null, "polarisation_uC_per_cm2": {"r²SCAN+rVV10": 37.3, "PBEsol": 38.0, "LDA": 42.7}, "reversed_state's_energy_meV_per_formula_unit": {"r²SCAN+rVV10": 15.2, "PBEsol": 13.5, "LDA": 13.7}, "no_field": "The r²SCAN+rVV10 band left this route.", "r²SCAN+rVV10": {"tetragonal_minimum": "none, so the band may pass by other structures", "note": "A structure on the way lies below both polar states, so they're only metastable against it.", "anions'_mean_travel_against_the_cations_A": 0.458, "effective_charge_of_an_anion_over_that_travel_e": -1.81, "images": {"charge_switched_uC_per_cm2": [0.0, 6.2, 13.0, 20.8, 28.6, 35.1, 40.5, 38.5, 37.6, 37.3, 37.5, 37.8, 38.7, 37.2, 37.1, 38.7, 39.8, 39.2, 44.2, 49.9, 56.7, 63.9, 69.9, 74.6], "energy_meV_per_formula_unit": [0.0, 3.6, 2.5, -10.5, -36.3, -67.3, -81.9, -60.9, -27.4, 5.8, 27.0, 32.2, 27.2, 30.5, 34.5, 24.4, -6.4, -39.1, -31.9, -5.9, 12.5, 20.0, 19.1, 15.2], "largest_force_left_eV_per_A": 0.05}}, "top": {"r²SCAN+rVV10": {"a_b_c_A": [5.402, 5.185, 5.052], "angles_deg": [90.6, 94.3, 90.0], "volume_per_cation_site_A3": 35.28, "by_element": {"Y": {"coordination": 6.3, "bond_A": 2.271, "bader_charge_e": 2.25}, "Hf": {"coordination": 5.8, "bond_A": 2.102, "bader_charge_e": 2.72}, "O": {"coordination": 3.0, "bond_A": 2.111, "bader_charge_e": -1.37}}, "mean_anion_shifts_from_fluorite_A": {"tetragonal_along_a": 0.389, "polar_along_c": 0.002, "antipolar_along_c": -0.082}, "mean_stress_in_the_plane_GPa": 5.1}, "gap_eV": {"r²SCAN+rVV10": 4.39, "HSE06": 5.53}}}, "with the layers changing roles": {"motion": "The spacer layers turn polar as the polar ones turn into spacers. Halfway is the Pbcn structure, or the tetragonal one where the antipolar shift vanishes.", "no_band_to_a_reversed_state": "In r²SCAN+rVV10 the reversed state relaxed to a structure nearer to the monoclinic phase. It ended 0.09 Å rms from the pure monoclinic phase, with 0 atoms over 0.7 Å from its sites, and 7% of the way to the polar phase."}, "across the cation planes": {"motion": "The threefold oxygens go on through a plane of cations, by the Pbcm structure. That moves charge the opposite way to the other two routes.", "barrier_meV_per_formula_unit": {"r²SCAN+rVV10": 171.6, "PBEsol": 171.1, "LDA": 154.9, "HSE06": 209.9}, "polarisation_uC_per_cm2": {"r²SCAN+rVV10": 73.0, "PBEsol": 72.5, "LDA": 69.3}, "steepest_slope_as_a_field_there_and_back_MV_per_cm": {"r²SCAN+rVV10": [17.3, 16.5], "PBEsol": [17.2, 16.7], "LDA": [16.9, 16.1]}, "reversed_state's_energy_meV_per_formula_unit": {"r²SCAN+rVV10": 4.5, "PBEsol": 4.2, "LDA": 3.9}, "r²SCAN+rVV10": {"anions'_mean_travel_against_the_cations_A": 0.769, "effective_charge_of_an_anion_over_that_travel_e": -2.1, "images": {"charge_switched_uC_per_cm2": [0.0, 8.8, 20.1, 34.6, 52.6, 72.5, 93.1, 111.7, 126.5, 137.4, 146.0], "energy_meV_per_formula_unit": [0.0, 10.2, 47.1, 99.5, 149.7, 171.5, 149.2, 96.9, 43.9, 12.4, 4.5], "largest_force_left_eV_per_A": 0.06}}, "top": {"r²SCAN+rVV10": {"a_b_c_A": [5.402, 5.185, 4.809], "angles_deg": [90.7, 89.9, 90.0], "volume_per_cation_site_A3": 33.67, "by_element": {"Y": {"coordination": 6.4, "bond_A": 2.299, "bader_charge_e": 2.24}, "Hf": {"coordination": 6.4, "bond_A": 2.154, "bader_charge_e": 2.72}, "O": {"coordination": 3.2, "bond_A": 2.151, "bader_charge_e": -1.37}}, "mean_anion_shifts_from_fluorite_A": {"tetragonal_along_a": 0.358, "polar_along_c": 0.592, "antipolar_along_c": 0.592}, "mean_stress_in_the_plane_GPa": 13.3}, "gap_eV": {"r²SCAN+rVV10": 3.39, "HSE06": 4.51}}}}, "lowest_free_path_found": {"search": "PET-MAD relaxed 8 paths, towards 2 reversed states. The one that was kept, by its r²SCAN+rVV10 top, began as the route by the tetragonal structure, taken as a moving front. It has 1 high summit in PET-MAD, of which r²SCAN+rVV10 refined 1.", "barrier_meV_per_formula_unit": {"r²SCAN+rVV10": 18.5, "PBEsol": 15.9, "LDA": 21.4, "HSE06": 13.7}, "note": "Its rows of oxygen are in step at its top, as at a saddle of uniform reversal, though a single atom can lead the motion there. That top is lower than the bands above found.", "PET-MAD": {"deepest_well_on_the_way_under_both_polar_states_meV_per_formula_unit": 106}, "r²SCAN+rVV10": {"barrier_eV_per_cell": 0.59, "rows_of_oxygen_at_the_top": {"under a fifth of the way": 0, "on their way": 0, "over four fifths of the way": 8}}, "top": {"r²SCAN+rVV10": {"a_b_c_A": [5.402, 5.185, 5.011], "angles_deg": [90.3, 91.7, 90.0], "volume_per_cation_site_A3": 35.08, "by_element": {"Y": {"coordination": 6.3, "bond_A": 2.259, "bader_charge_e": 2.25}, "Hf": {"coordination": 6.2, "bond_A": 2.131, "bader_charge_e": 2.73}, "O": {"coordination": 3.2, "bond_A": 2.139, "bader_charge_e": -1.37}}, "mean_anion_shifts_from_fluorite_A": {"tetragonal_along_a": 0.392, "polar_along_c": -0.2, "antipolar_along_c": -0.249}, "mean_stress_in_the_plane_GPa": 9.6}, "gap_eV": {"r²SCAN+rVV10": 3.89, "HSE06": 5.03}}}, "changes": {"from": "HfO2 with Y on 6.25% of the cation sites and compensating vacancies on 1.56% of the O sites, as a (001) film at 0% biaxial strain", "the barrier to uniform reversal across the cation planes, in meV per formula unit": {"r²SCAN+rVV10": 5.1, "PBEsol": 4.2, "LDA": -9.9, "HSE06": 15.9, "methods_agree_on_the_sign": "no among these, but the polar phase isn't kept in r²SCAN"}, "the barrier on the lowest free path found, in meV per formula unit": {"r²SCAN+rVV10": -15.9, "PBEsol": -15.4, "LDA": -12.7, "HSE06": -21.3, "methods_agree_on_the_sign": "yes among these, but the polar phase isn't kept in r²SCAN", "note": "The other case's record lists a doubt on this. The two paths lead to different reversed states, by different routes, which the methods can rank differently. The two paths differ in kind, as only one has its rows in step at its top."}, "the polarisation that reverses by the tetragonal structure, in μC/cm²": {"r²SCAN+rVV10": -11.7, "PBEsol": -11.5, "LDA": -9.0, "methods_agree_on_the_sign": "yes among these, but the polar phase isn't kept in r²SCAN"}, "the polarisation that reverses across the cation planes, in μC/cm²": {"r²SCAN+rVV10": 5.5, "PBEsol": 5.3, "LDA": 2.3, "methods_agree_on_the_sign": "yes among these, but the polar phase isn't kept in r²SCAN"}}, "r²SCAN+rVV10_structure_at_the_top_across_the_cation_planes": {"cell_A": [[10.804, 0.0, 0.0], [0.0, 10.371, 0.0], [0.014, -0.119, 9.617]], "fractional_positions": {"Y": "0.0111 0.0045 0.9744; 0.2357 0.5156 0.2203", "Hf": "0.0157 0.0069 0.4740; 0.9830 0.2434 0.2322; 0.9806 0.2407 0.7247; 0.0133 0.5098 0.9699; 0.0181 0.5102 0.4707; 0.9857 0.7420 0.2219; 0.9819 0.7362 0.7287; 0.2365 0.0157 0.2235; 0.2288 0.0006 0.7255; 0.2589 0.2353 0.9658; 0.2624 0.2371 0.4913; 0.2342 0.5067 0.7212; 0.2665 0.7426 0.9683; 0.2661 0.7426 0.4792; 0.5156 0.0091 0.9749; 0.5176 0.0072 0.4682; 0.4933 0.2430 0.2272; 0.4897 0.2282 0.7201; 0.5143 0.5154 0.9859; 0.5150 0.5130 0.4656; 0.4851 0.7471 0.2302; 0.4850 0.7401 0.7275; 0.7377 0.0128 0.2244; 0.7338 0.0071 0.7213; 0.7643 0.2393 0.9736; 0.7702 0.2466 0.4771; 0.7377 0.5137 0.2285; 0.7278 0.5056 0.7175; 0.7653 0.7388 0.9726; 0.7678 0.7417 0.4803", "O": "0.1338 0.1635 0.1031; 0.1294 0.1518 0.3513; 0.1208 0.1424 0.6007; 0.1254 0.1501 0.8431; 0.0516 0.4233 0.2324; 0.1934 0.4197 0.4737; 0.0578 0.4206 0.7230; 0.1890 0.4184 0.9691; 0.1240 0.6544 0.0964; 0.1238 0.6573 0.3527; 0.1256 0.6436 0.6007; 0.1258 0.6438 0.8481; 0.0602 0.9253 0.2270; 0.1957 0.9252 0.4861; 0.0562 0.9173 0.7232; 0.2063 0.9266 0.9626; 0.3758 0.1074 0.1014; 0.3718 0.1123 0.3490; 0.3795 0.0984 0.5986; 0.3789 0.1079 0.8502; 0.4276 0.3361 0.4262; 0.3108 0.3220 0.7092; 0.4174 0.3433 0.0403; 0.3825 0.6224 0.0983; 0.3823 0.6147 0.3509; 0.3759 0.6000 0.5987; 0.3744 0.5948 0.8502; 0.3113 0.8375 0.2317; 0.4449 0.8290 0.4776; 0.3055 0.8193 0.7249; 0.4468 0.8286 0.9633; 0.6246 0.1506 0.1005; 0.6292 0.1523 0.3501; 0.6252 0.1461 0.5965; 0.6209 0.1472 0.8507; 0.5598 0.4323 0.2313; 0.6918 0.4269 0.4797; 0.5527 0.4119 0.7153; 0.6825 0.4168 0.9729; 0.6265 0.6506 0.1003; 0.6299 0.6531 0.3503; 0.6232 0.6484 0.5994; 0.6221 0.6422 0.8489; 0.5567 0.9314 0.2277; 0.6945 0.9242 0.4747; 0.5570 0.9229 0.7220; 0.6945 0.9242 0.9731; 0.8679 0.1154 0.1040; 0.8777 0.1009 0.3512; 0.8760 0.0988 0.5986; 0.8635 0.1082 0.8458; 0.8067 0.3317 0.2432; 0.9476 0.3246 0.4766; 0.8040 0.3254 0.7107; 0.9376 0.3299 0.9680; 0.8737 0.5977 0.1000; 0.8764 0.6076 0.3506; 0.8755 0.6002 0.5994; 0.8692 0.5932 0.8474; 0.8106 0.8319 0.2210; 0.9426 0.8277 0.4813; 0.8045 0.8237 0.7267; 0.9438 0.8063 0.9697"}}, "notes_on_the_results": {"doubts": ["In r²SCAN, the polar phase relaxed to a structure nearer to the monoclinic phase. It ended 0.09 Å rms from the pure monoclinic phase, with 0 atoms over 0.7 Å from its sites, and 10% of the way to the tetragonal phase.", "In r²SCAN+rVV10 the band by the tetragonal structure falls into another phase, and has its top between two forms of that, so its top (34.8 meV per formula unit) isn't counted as this route's barrier, and nor are the other methods'.", "In PET-MAD the free path passes through a structure 106 meV per formula unit below both polar states. The barrier that is given counts from the start, and the climb out of that structure is larger."]}, "run_times": ["tighter r²SCAN+rVV10 relaxations of the phases in our DFT code, 6 runs (95 atoms): 53 to 303 s each on 8 vCPUs (AMD EPYC 9755, Intel Xeon).", "one route's r²SCAN+rVV10 relaxations and elastic bands in our DFT code, with starts and steps from PET-MAD, 3 runs (95 atoms): 357 to 1,776 s each on 8 vCPUs (AMD EPYC 9755).", "a search for paths with PET-MAD, and its r²SCAN+rVV10 saddles in our DFT code, 2 runs (95 atoms): 765 to 1,441 s each on 16 vCPUs (Intel Xeon 6975P-C).", "r²SCAN+rVV10 single points in our DFT code, with a search for lower electronic states and Bader charges (95 atoms): 2,148 s on 8 vCPUs (AMD EPYC 9755).", "the phases, bands and saddle relaxed again in r²SCAN, in our DFT code, with steps from PET-MAD (95 atoms): 466 s on 8 vCPUs (AMD EPYC 9755).", "tighter r²SCAN relaxations of the phases in our DFT code (95 atoms): 264 s on 8 vCPUs (AMD EPYC 9755).", "r²SCAN single points in our DFT code, with a search for lower electronic states (95 atoms): 562 s on 8 vCPUs (AMD EPYC 9755).", "the phases, bands and saddle relaxed again in PBEsol, in our DFT code, with steps from PET-MAD (95 atoms): 2,101 s on 8 vCPUs (AMD EPYC 9755).", "tighter PBEsol relaxations of the phases in our DFT code (95 atoms): 228 s on 8 vCPUs (AMD EPYC 9755).", "PBEsol single points in our DFT code, with a search for lower electronic states (95 atoms): 230 s on 8 vCPUs (AMD EPYC 9755).", "the phases, bands and saddle relaxed again in LDA, in our DFT code, with steps from PET-MAD (95 atoms): 2,184 s on 8 vCPUs (AMD EPYC 9755).", "tighter LDA relaxations of the phases in our DFT code (95 atoms): 263 s on 8 vCPUs (AMD EPYC 9755).", "LDA single points in our DFT code, with a search for lower electronic states (95 atoms): 189 s on 8 vCPUs (AMD EPYC 9755).", "HSE06 single points in our DFT code, with a search for lower electronic states, 2 runs (95 atoms): 14 to 73 s each on one H100.", "r²SCAN+rVV10 single points in our DFT code, with a search for lower electronic states and Berry phases (95 atoms): 2,346 s on 8 vCPUs (AMD EPYC 9755).", "PBEsol single points in our DFT code, with a search for lower electronic states and Berry phases (95 atoms): 699 s on 8 vCPUs (AMD EPYC 9755).", "LDA single points in our DFT code, with a search for lower electronic states and Berry phases (95 atoms): 821 s on 8 vCPUs (AMD EPYC 9755)."]}